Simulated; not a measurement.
{"material": "amorphous Al₀.₉Ti₀.₁O₁.₅₅ on GaN", "family": "amorphous insulators on GaN and silicon carbide", "design": {"channel": "GaN", "host": "Al", "guest": "Ti", "share": 0.1, "nitrogen": 0}, "what": "one cell of amorphous Al₀.₉Ti₀.₁O₁.₅₅", "formula": "Al44Ti5O76", "method": "Quenched from the melt with the learned potential PET-MAD, which also gave the vibrations, and relaxed with its cell in r²SCAN (our DFT code). The gap with vibrations is from one snapshot, so its difference from the gap at rest is noisy. A gap is at Γ. It passes over one filled level for every 20 anions, and up to as many empty ones that are spread over fewer than ten atoms. The number of empty levels that are passed over is 4 in r²SCAN, 4 in HSE06, and in dielectric-dependent PBE0 2 at rest and 4 in the snapshot. So those four gaps may not all end on the same level. With 2 empty levels passed over in each, and the same filled ones, the gaps would be 3.69, 5.04, 6.76 and 6.43 eV. Our DFT code is version 0.2.0, and VASP is version 6.6.1, in our patched build r10. PET-MAD gives forces in two ways, as the gradient of its energy and by a quicker direct prediction, which needn't agree with it. This cell was quenched with the gradient, and the glasses in the method's own check against measurements with the direct forces. The optical permittivity is from r²SCAN in VASP.", "check_against_measurements": {"summary": "Barriers for holes were compared with 18 photoemission values from three groups, mostly of simple oxides on GaN. A change of insulator within one group's values was 0.63 eV off, against 1.03 eV for predicting no change, but among the metal oxides alone it was hardly better than predicting no change. Barriers for electrons failed the same check (1.6 eV off, no better than no change), and oxynitrides, the interface's own dipole and the other properties are unchecked.", "properties": {"barrier for holes": {"bar": "missed, with an error in a change of 0.63 eV, where 0.5 was allowed and predicting no change gives 1.03", "least_change_taken_as_resolved": "0.65 eV"}}, "failed": {"barrier for electrons": "an error in a change of 1.63 eV, against a bar of 0.50 and 1.60 for predicting no change"}}, "known_limit": "Against 12 measured cases on GaN and SiC, ten of this method's conduction edges were within about 0.8 eV, as often high as low. MgO's was about 3 eV too low, and that of an oxide of Al and Ti 1.5 eV too high. So a change in the barrier for electrons between insulators was no better than predicting none.", "caveats": ["By our own rule, a cell is partly crystallised if its cations' strongest Bragg peak is over half a perfect crystal's. Glassy ones have 0.15 to 0.4 of it, and some lie between.", "The hybrid's gaps of these glasses can miss those of real films by about 2 eV either way. Silica's is 9.9 eV against a measured 8.9 (Afanas'ev and Stesmans, 2000), and MgO's barriers on GaN are 2.3 eV for holes and 0.1 for electrons, against a measured 1.2 and 2.8 (Supardan and colleagues, 2019)."], "quench_ps": 13.8, "partly_crystallised": false, "density_g_cm3": 3.057, "optical_permittivity_zz": 2.93, "gap_ev": {"r2scan": 3.798, "hse06": 5.134, "dielectric_dependent_pbe0": 6.761, "dielectric_dependent_pbe0_with_vibrations": 6.601}, "cations": {"Al": {"anions_around": 4.455, "median_bond_angstrom": 1.802}, "Ti": {"anions_around": 5.2, "median_bond_angstrom": 1.942}}, "largest_force_left_ev_angstrom": 0.039, "structure_from_learned_potential": {"lattice_angstrom": [[11.327, 0.0, 0.0], [0.0, 11.327, 0.0], [0.0, 0.0, 11.327]], "sites_fractional": [["O", 0.6139, 0.3953, 0.577], ["O", 0.1065, 0.0574, 0.3234], ["O", 0.4214, 0.5976, 0.9978], ["O", 0.4788, 0.229, 0.7366], ["Al", 0.1281, 0.5813, 0.472], ["O", 0.912, 0.2847, 0.8517], ["Al", 0.951, 0.263, 0.7061], ["O", 0.6643, 0.8034, 0.6137], ["Al", 0.455, 0.3438, 0.1673], ["O", 0.8823, 0.641, 0.7902], ["O", 0.684, 0.0469, 0.2604], ["O", 0.7133, 0.9336, 0.4452], ["Al", 0.5386, 0.6765, 0.0657], ["O", 0.558, 0.2972, 0.2677], ["Al", 0.3588, 0.0895, 0.1791], ["O", 0.1175, 0.9814, 0.8729], ["Al", 0.6706, 0.3603, 0.9521], ["Al", 0.5887, 0.7331, 0.7319], ["Al", 0.5572, 0.354, 0.7146], ["Al", 0.2262, 0.0421, 0.4329], ["Al", 0.366, 0.1808, 0.8198], ["Ti", 0.8806, 0.3799, 0.2595], ["Al", 0.5501, 0.3485, 0.4365], ["Al", 0.2749, 0.3328, 0.5213], ["O", 0.0888, 0.7441, 0.9013], ["Al", 0.738, 0.9188, 0.7043], ["Al", 0.2214, 0.2853, 0.0455], ["O", 0.258, 0.8525, 0.6946], ["Al", 0.9821, 0.1515, 0.318], ["O", 0.8003, 0.2532, 0.2399], ["O", 0.5571, 0.5078, 0.3892], ["Al", 0.8162, 0.9915, 0.3424], ["O", 0.9637, 0.5989, 0.0463], ["O", 0.1115, 0.1794, 0.0347], ["O", 0.9736, 0.6383, 0.466], ["O", 0.1003, 0.3058, 0.6799], ["Al", 0.133, 0.8359, 0.5987], ["Al", 0.9412, 0.6229, 0.6334], ["O", 0.5728, 0.6112, 0.2035], ["O", 0.2149, 0.7099, 0.5261], ["O", 0.146, 0.5885, 0.3053], ["O", 0.7975, 0.5269, 0.2007], ["Al", 0.1356, 0.026, 0.0232], ["Al", 0.9601, 0.7703, 0.8188], ["O", 0.0494, 0.9183, 0.0988], ["O", 0.3667, 0.4573, 0.2374], ["O", 0.4684, 0.764, 0.4694], ["O", 0.2635, 0.5798, 0.825], ["O", 0.1927, 0.4325, 0.4324], ["O", 0.8736, 0.1124, 0.4263], ["O", 0.0761, 0.539, 0.6327], ["Al", 0.241, 0.7019, 0.9302], ["Al", 0.8884, 0.9591, 0.0747], ["O", 0.8441, 0.2799, 0.5958], ["O", 0.0138, 0.305, 0.313], ["O", 0.1236, 0.9858, 0.5525], ["O", 0.4086, 0.3125, 0.4608], ["O", 0.7315, 0.9282, 0.0776], ["O", 0.275, 0.9992, 0.0843], ["Ti", 0.633, 0.806, 0.4408], ["O", 0.9946, 0.1139, 0.7026], ["Al", 0.0431, 0.4678, 0.0339], ["Al", 0.0523, 0.9125, 0.2671], ["Ti", 0.8939, 0.2343, 0.9952], ["O", 0.5165, 0.8326, 0.0608], ["Al", 0.9725, 0.0212, 0.8222], ["O", 0.2925, 0.4415, 0.6443], ["O", 0.7475, 0.699, 0.3693], ["Al", 0.767, 0.4075, 0.5468], ["O", 0.6944, 0.6853, 0.0271], ["O", 0.6542, 0.852, 0.8276], ["O", 0.7343, 0.0592, 0.6534], ["O", 0.2127, 0.1855, 0.5096], ["O", 0.9139, 0.0657, 0.9616], ["O", 0.3152, 0.3156, 0.9198], ["O", 0.4685, 0.4612, 0.7898], ["Ti", 0.3823, 0.8616, 0.3468], ["O", 0.4895, 0.0436, 0.111], ["Al", 0.769, 0.1508, 0.539], ["Al", 0.4073, 0.938, 0.0049], ["Al", 0.6687, 0.1935, 0.2935], ["Al", 0.268, 0.9559, 0.8113], ["O", 0.4393, 0.6958, 0.6832], ["O", 0.8807, 0.9058, 0.7748], ["O", 0.7854, 0.4432, 0.3958], ["Al", 0.7276, 0.8213, 0.9634], ["Al", 0.4159, 0.454, 0.9337], ["O", 0.0121, 0.7662, 0.6629], ["Al", 0.9098, 0.7279, 0.3536], ["O", 0.7708, 0.4801, 0.9526], ["O", 0.7387, 0.2369, 0.012], ["Al", 0.4528, 0.5764, 0.2943], ["O", 0.5257, 0.3796, 0.0264], ["O", 0.0875, 0.4422, 0.8902], ["O", 0.1673, 0.4147, 0.1216], ["Al", 0.7648, 0.5257, 0.7941], ["Al", 0.691, 0.5566, 0.3131], ["O", 0.8897, 0.815, 0.9794], ["Al", 0.3746, 0.5572, 0.7176], ["O", 0.3599, 0.6996, 0.277], ["O", 0.1974, 0.8482, 0.2964], ["Al", 0.8091, 0.5821, 0.0576], ["O", 0.6601, 0.2206, 0.447], ["O", 0.6398, 0.6099, 0.7914], ["Ti", 0.1507, 0.452, 0.7451], ["O", 0.9395, 0.366, 0.0924], ["Al", 0.2088, 0.7083, 0.2328], ["O", 0.9105, 0.0381, 0.2146], ["O", 0.3283, 0.9194, 0.4908], ["O", 0.187, 0.6915, 0.0819], ["Al", 0.0301, 0.7447, 0.0561], ["O", 0.8255, 0.5128, 0.6391], ["O", 0.3467, 0.0361, 0.3205], ["Al", 0.1393, 0.1268, 0.6361], ["Al", 0.2088, 0.4487, 0.274], ["O", 0.3903, 0.0393, 0.8848], ["O", 0.6847, 0.3701, 0.7978], ["O", 0.5414, 0.87, 0.2961], ["Al", 0.5998, 0.949, 0.1662], ["O", 0.2509, 0.1082, 0.7405], ["O", 0.3193, 0.8363, 0.9162], ["O", 0.9291, 0.8816, 0.375], ["O", 0.3362, 0.2409, 0.1481], ["O", 0.9898, 0.7513, 0.2179], ["Al", 0.3519, 0.7858, 0.5802]]}, "structure_after_r2scan": {"lattice_angstrom": [[11.167, -0.0, 0.011], [-0.0, 11.279, -0.164], [0.011, -0.164, 11.4]], "sites_fractional": [["O", 0.61, 0.3965, 0.5756], ["O", 0.1028, 0.0655, 0.3217], ["O", 0.413, 0.602, 0.9975], ["O", 0.4814, 0.2252, 0.7344], ["Al", 0.1273, 0.5796, 0.4709], ["O", 0.9103, 0.2782, 0.8558], ["Al", 0.946, 0.2589, 0.7087], ["O", 0.6651, 0.8049, 0.6149], ["Al", 0.4604, 0.347, 0.1657], ["O", 0.8875, 0.6384, 0.7904], ["O", 0.6852, 0.0446, 0.2633], ["O", 0.7071, 0.9433, 0.4525], ["Al", 0.5342, 0.677, 0.0697], ["O", 0.5704, 0.3025, 0.2609], ["Al", 0.3598, 0.0916, 0.1818], ["O", 0.1174, 0.9803, 0.874], ["Al", 0.6705, 0.3634, 0.948], ["Al", 0.5883, 0.7334, 0.73], ["Al", 0.5582, 0.3515, 0.7126], ["Al", 0.2224, 0.0416, 0.4299], ["Al", 0.368, 0.1794, 0.8189], ["Ti", 0.8846, 0.3817, 0.2579], ["Al", 0.551, 0.3507, 0.4321], ["Al", 0.2767, 0.3319, 0.5151], ["O", 0.0934, 0.7412, 0.9029], ["Al", 0.7358, 0.9222, 0.7089], ["Al", 0.2242, 0.2829, 0.0456], ["O", 0.2602, 0.8546, 0.6904], ["Al", 0.9739, 0.1583, 0.3154], ["O", 0.8205, 0.2385, 0.242], ["O", 0.556, 0.5107, 0.3902], ["Al", 0.815, 0.9878, 0.3481], ["O", 0.9646, 0.5996, 0.0489], ["O", 0.1115, 0.1781, 0.0372], ["O", 0.9722, 0.6379, 0.4666], ["O", 0.096, 0.3034, 0.6799], ["Al", 0.1323, 0.8368, 0.5965], ["Al", 0.9414, 0.6232, 0.6333], ["O", 0.5705, 0.6107, 0.2043], ["O", 0.2146, 0.7095, 0.5226], ["O", 0.1417, 0.5872, 0.3049], ["O", 0.7971, 0.5256, 0.2005], ["Al", 0.1355, 0.0242, 0.0246], ["Al", 0.964, 0.7701, 0.8212], ["O", 0.0506, 0.9157, 0.0968], ["O", 0.3678, 0.459, 0.2373], ["O", 0.4712, 0.7596, 0.4665], ["O", 0.2648, 0.5759, 0.8245], ["O", 0.196, 0.4339, 0.4298], ["O", 0.8735, 0.1132, 0.4284], ["O", 0.0771, 0.5372, 0.629], ["Al", 0.2487, 0.6991, 0.9351], ["Al", 0.8868, 0.955, 0.0744], ["O", 0.8404, 0.2783, 0.5978], ["O", 0.0197, 0.3137, 0.3123], ["O", 0.1231, 0.985, 0.5487], ["O", 0.408, 0.309, 0.4463], ["O", 0.7285, 0.9271, 0.0752], ["O", 0.276, 0.9996, 0.0857], ["Ti", 0.6333, 0.8091, 0.4429], ["O", 0.994, 0.1104, 0.7046], ["Al", 0.0442, 0.4682, 0.0313], ["Al", 0.0459, 0.9174, 0.2678], ["Ti", 0.8904, 0.2331, 0.9986], ["O", 0.512, 0.8327, 0.0651], ["Al", 0.972, 0.023, 0.825], ["O", 0.2944, 0.437, 0.6415], ["O", 0.7477, 0.7008, 0.3694], ["Al", 0.7661, 0.4049, 0.544], ["O", 0.6913, 0.6853, 0.0297], ["O", 0.6491, 0.8544, 0.8286], ["O", 0.7327, 0.0623, 0.6585], ["O", 0.2141, 0.185, 0.5114], ["O", 0.9121, 0.0644, 0.9665], ["O", 0.3158, 0.3137, 0.9198], ["O", 0.4694, 0.4595, 0.7909], ["Ti", 0.382, 0.8642, 0.346], ["O", 0.4923, 0.0464, 0.1131], ["Al", 0.764, 0.1469, 0.5397], ["Al", 0.4087, 0.9399, 0.0045], ["Al", 0.6766, 0.194, 0.2909], ["Al", 0.2694, 0.9548, 0.8113], ["O", 0.4391, 0.692, 0.6786], ["O", 0.8786, 0.9055, 0.7797], ["O", 0.7838, 0.4395, 0.3927], ["Al", 0.7242, 0.8179, 0.961], ["Al", 0.411, 0.4555, 0.9323], ["O", 0.0134, 0.7671, 0.665], ["Al", 0.912, 0.7279, 0.3559], ["O", 0.7733, 0.4821, 0.9504], ["O", 0.7331, 0.2418, 0.015], ["Al", 0.4505, 0.5808, 0.298], ["O", 0.5248, 0.3859, 0.0241], ["O", 0.0836, 0.4432, 0.8861], ["O", 0.1691, 0.4157, 0.1179], ["Al", 0.7664, 0.5268, 0.7928], ["Al", 0.6898, 0.5569, 0.3129], ["O", 0.8889, 0.8118, 0.9784], ["Al", 0.3764, 0.554, 0.7165], ["O", 0.3549, 0.7022, 0.2786], ["O", 0.1928, 0.854, 0.3017], ["Al", 0.8083, 0.5833, 0.0596], ["O", 0.6614, 0.2218, 0.4438], ["O", 0.6417, 0.6138, 0.792], ["Ti", 0.149, 0.4511, 0.7423], ["O", 0.9404, 0.3674, 0.0925], ["Al", 0.2, 0.7111, 0.2368], ["O", 0.9104, 0.0236, 0.2195], ["O", 0.3328, 0.9198, 0.4899], ["O", 0.1892, 0.6941, 0.0849], ["Al", 0.0331, 0.7454, 0.0549], ["O", 0.823, 0.5144, 0.6354], ["O", 0.3465, 0.0369, 0.3206], ["Al", 0.1399, 0.1271, 0.6361], ["Al", 0.2083, 0.4479, 0.2721], ["O", 0.3922, 0.0408, 0.8861], ["O", 0.6877, 0.3701, 0.7944], ["O", 0.5443, 0.8679, 0.2968], ["Al", 0.5989, 0.9473, 0.1678], ["O", 0.2507, 0.1061, 0.7412], ["O", 0.3222, 0.8363, 0.913], ["O", 0.9286, 0.8808, 0.3835], ["O", 0.3396, 0.2424, 0.148], ["O", 0.9916, 0.7534, 0.2197], ["Al", 0.3535, 0.7834, 0.5769]]}, "run_times": ["r²SCAN and HSE06 on the channel's crystal in our DFT code (4 atoms): 11 s on 16 vCPUs (Intel Xeon).", "melt and quench of the insulator on the channel with PET-MAD, 10 runs (302 atoms): 1,320 to 2,757 s each on 16 vCPUs (AMD EPYC).", "r²SCAN relaxation of the stack in our DFT code, 10 runs (392 atoms): 227 to 658 s each on 16 vCPUs (AMD EPYC, Intel Xeon).", "melt, quench and vibrations of the glass with PET-MAD, on its energy's gradient, 6 runs (125 atoms): 5,654 to 5,824 s each on 4 vCPUs (AMD EPYC).", "r²SCAN relaxation of the glass in our DFT code, 6 runs (125 atoms): 121 to 263 s each on 16 vCPUs (AMD EPYC, Intel Xeon).", "levels of the glass in our DFT code, once with HSE06 and twice with dielectric-dependent PBE0, 6 runs (125 atoms): 168 to 220 s each on 16 vCPUs (AMD EPYC)."]}